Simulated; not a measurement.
{"formula": "ZnSiP2", "space_group": "I-42d", "property": "point defect", "of": {"defect": "P vacancy"}, "method": {"name": "DD-RSH-CAM supercell at one k-point, with the atoms held where r²SCAN left them after a search in PBEsol, and corrected for its size", "program": "VASP 6.6.1, with our DFT code for the band gap and the permittivities, and pydefect 0.10.1 for the correction", "known_error": "Seven anion vacancies' levels were 0.2 eV from measured ones on average."}, "notes": ["Charges from +3 to −3 were calculated, in a supercell of 48 atoms whose images lie 10.0 Å apart. There, at one mean-value k-point, away from Γ, VASP relaxed 22 defect structures with PBEsol, and then, with r²SCAN, the best at each charge that the defect held. A relaxation stops, often at its first step in the second functional, once it is predicted to gain under 4 meV more in the first or 8 meV in the second, and that gain is counted. One that runs out of steps may have up to 50 meV left. The size correction (after Kumagai and Oba) uses a static permittivity of 11.2 to 11.3 by axis.", "Only the nearest neighbours are listed, so longer bonds may be left out.", "The remaining notes are on the crystal's structure and ground state.", "The gap in r²SCAN is typically 20 to 30% too narrow, by our tests."], "caution": "Some of these results are doubtful; see the notes after them.", "structure": {"cell": {"a": 5.378, "c": 10.466}, "sites": [["Zn", "4a", 0, 0, 0], ["Si", "4b", 0, 0, 0.5], ["P", "8d", 0.2668, 0.25, 0.125]], "relaxed_in": "r²SCAN", "starting_structure": "a calculated one from the Open Quantum Materials Database"}, "values": {"host_band_gap_eV": 2.03, "stable_charges": [1, 0, -1], "transition_levels": [{"charges": "+1/0", "above_valence_band_eV": 0.95, "below_conduction_band_eV": 1.08}, {"charges": "0/-1", "above_valence_band_eV": 1.12, "below_conduction_band_eV": 0.91}]}, "ground_state": {"method": "r²SCAN", "program": "our DFT code", "energy_above_hull_meV_per_atom": 0, "magnetic_order": "none"}, "notes_on_the_results": {"notes": ["VASP then ran DD-RSH-CAM on seven of the defect's structures and on the perfect cell, with the atoms held. Those are the states that were stable in r²SCAN or might become so, and the hybrid hasn't tested any other charge. The valence-band top is the perfect cell's highest level, moved by r²SCAN's step from its k-point to the true top, and the gap of 2.0 eV is DD-RSH-CAM's by our DFT code. DD-RSH-CAM's share of exact exchange falls from 100% at short range to 10% at long range, which is the inverse of the crystal's electronic permittivity, and is half way between at 0.4 Å.", "As the Fermi level rises through the gap, the defect's charge goes from +1 to 0, then −1. (+1/0) lies 0.95 eV above the valence-band top and 1.08 eV below the conduction-band bottom. (0/−1) lies 1.12 eV above the valence-band top and 0.91 eV below the conduction-band bottom.", "Counting from the valence-band top, the study from r²SCAN's energies, in HSE06's gap of 2.0 eV, has (+1/0) at 0.97 eV; (0/−1) at 1.28 eV. That puts (+1/0) 1.02 eV and (0/−1) 0.71 eV below HSE06's conduction-band bottom.", "At a charge of +1, its 2 nearest Si (at first 2.26 Å away) move about 0.15 Å inwards, and its 2 nearest Zn (at first 2.36 Å away) move about 0.35 Å outwards. At a charge of 0, with one unpaired electron and 54% of the atoms' spin on two Si, its 2 nearest Si (at first 2.26 Å away) move about 0.2 Å inwards, and its 2 nearest Zn (at first 2.36 Å away) move about 0.25 Å outwards. At a charge of −1, one Zn atom nearby moves 1.2 Å towards the site, and then has 2 Si at 2.53 to 2.75 Å and 3 P at 2.56 to 3.06 Å.", "Not every starting structure settled in the search for a distortion that traps an electron at a charge of +3, so a lower state at a charge of +2 may have been missed.", "The charge 0 is stable by only 0.09 eV, which is within this method's error, so it may not be stable at all."]}, "run_times": {"this_property": ["Our DFT code, r²SCAN DFPT permittivity and Born charges with their ground state (8 atoms, 5×5×5 k-mesh, further k-points of its own for the field's response): 18 s on 16 vCPUs (AMD EPYC).", "Our DFT code, RPA@r²SCAN dielectric matrix at one q-point with its ground state (8 atoms, 4 k-points, 631 empty bands, 150 eV screening cutoff): 8 s on 16 vCPUs (AMD EPYC).", "Our DFT code, DD-RSH-CAM single point (8 atoms, 75 k-points): 14 s on 16 vCPUs (AMD EPYC).", "Our DFT code, DD-RSH-CAM's screened stand-in single point with band energies (8 atoms, 75 k-points, bands at 2 k-points): 34 s on 16 vCPUs (AMD EPYC).", "Our DFT code, r²SCAN single point (8 atoms, 75 k-points): 4 s on 4 vCPUs (AMD EPYC).", "Our DFT code, HSE06 single point with band energies (8 atoms, 75 k-points, bands at 2 k-points): 25 s on 16 vCPUs (AMD EPYC).", "Our DFT code, r²SCAN single point with band energies (8 atoms, 147 k-points, bands at 4 k-points): 4 s on 4 vCPUs (AMD EPYC).", "Our DFT code, r²SCAN DFPT Γ-point phonons, permittivity and Born charges with their ground state (8 atoms, 5×5×5 k-mesh, further k-points of its own for the field's response): 18 s on 16 vCPUs (AMD EPYC).", "pydefect, finite-size charge corrections, 31 runs: 2 to 3 s each on 4 vCPUs, summing to 68 s.", "Its runs, timed or not, include those on the perfect crystal, and the semilocal search for the defect's structures."]}}